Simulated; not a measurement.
{"formula": "PbZrF6", "space_group": "Cmme", "property": "orbital make-up of the electronic states", "method": {"name": "r²SCAN, with Löwdin's projections of the states", "program": "our DFT code", "known_error": "In our tests on 61 crystals, our DFT code and VASP agreed within 0.05 eV on a centre and 1 point on a share nine times in ten, but another choice of orbitals often changes a share by 10 to 60% of itself, and typically moves a centre by 0.1 eV, or by 0.3 for an early metal's d and 0.7 for a metal's p."}, "notes": ["Our DFT code projects the states on free atoms' orbitals, made orthogonal by Löwdin's method, and our own script averages over energy, so counts and shares are approximate.", "A shell's centre is the mean energy of the middle 80% of its filled states, over all its element's atoms, and its marks are the means around their 10% and 90% points. Its count includes its share of the bonds, so a formally empty shell has one too.", "What a shell has below the lowest energy that is counted, as in the 2s bands of N, O and F, is left out, so its count can be short.", "Energies are from the valence-band top, and states are counted down to −12 eV, or −17 for Pb 6s. A shell may have gaps between its marks, so its centre is a mean and needn't be a level. Weight in a distant band can pull a mark far out, and the centre too.", "The shares of the highest filled and the lowest empty state are means over any states that are degenerate with them. Those within 0.3 eV can differ, since a flatter band nearby can outweigh that state.", "The rest of the states lies in shells that aren't named, such as most elements' outer s, or in no orbital, as between the atoms. Most metals' empty p shells aren't projected on, so their neighbours' counts and shares take in part of that weight.", "These states are calculated without spin–orbit coupling, which would split Pb 6p.", "The remaining notes are on the crystal's structure and ground state.", "The gap of a halide in r²SCAN is typically 25 to 35% too narrow, by our tests.", "With spin–orbit coupling a gap in r²SCAN is usually too narrow, so it needn't be nearer the real one than the gap without."], "values": {"filled_shells": {"Pb 6s": {"electrons_per_atom": 1.9, "centre_eV": -3.9, "lower_mark_eV": -6.3, "upper_mark_eV": -0.3}, "Pb 6p": {"electrons_per_atom": 0.6, "centre_eV": -3.44, "lower_mark_eV": -4.6, "upper_mark_eV": -1.9}, "Zr 4d": {"electrons_per_atom": 1.5, "centre_eV": -3.69, "lower_mark_eV": -4.6, "upper_mark_eV": -2.1}, "F 2p": {"electrons_per_atom": 5.6, "centre_eV": -2.53, "lower_mark_eV": -4.2, "upper_mark_eV": -1.3}}, "shares_within_0.3_eV_of_the_valence_band_top_percent": {"F 2p": 64, "Pb 6s": 32, "Zr 4d": 1, "Pb 6p": 1, "the rest": 2}, "shares_within_0.3_eV_of_the_conduction_band_bottom_percent": {"Pb 6p": 64, "Zr 4d": 18, "F 2p": 7, "the rest": 11}, "shares_of_the_highest_filled_state_percent": {"F 2p": 67, "Pb 6s": 31, "the rest": 2}, "shares_of_the_lowest_empty_state_percent": {"Pb 6p": 64, "Zr 4d": 18, "F 2p": 8, "the rest": 11}}, "structure": {"cell": {"a": 7.542, "b": 11.221, "c": 5.334}, "sites": [["Pb", "4g", 0, 0.25, 0.4686], ["Zr", "4a", 0.25, 0, 0], ["F", "8m", 0, 0.0701, 0.1616], ["F", "16o", 0.1871, 0.1281, 0.7441]], "relaxed_in": "r²SCAN", "starting_structure": "a calculated one from the Materials Project"}, "ground_state": {"method": "r²SCAN", "program": "our DFT code", "energy_above_hull_meV_per_atom": 0, "magnetic_order": "none"}, "run_times": {"this_property": ["Our DFT code, r²SCAN single point with density of states (16 atoms, 80 k-points, 891-point k-mesh for the density of states): 16 s on 16 vCPUs (AMD EPYC)."]}}